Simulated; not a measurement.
{"step": "Ru(hfac)2* + O* → Ru(hfac)* + CF3C(O)2CHC(CF3)O*", "abbreviations": {"hfac": "hexafluoroacetylacetonate, C5HO2F6"}, "face": "Ru(0001)", "about": "Part of a network of reactions for the thermal atomic layer deposition of Ru on itself. The slab was cut from the crystal at rev-vdW-DF2's lattice (a = 2.711, c = 4.276 Å), and is 6.4 Å thick, with its lowest 50% of atoms held. In rev-vdW-DF2's tests of this slab with Cl, CO and an adatom, a finer k-mesh than the energies' moved an energy of adsorption by up to 0.01 eV (0.5%), a wider cell (where the site was the same) by 0.01 eV (0.6%), and more held layers by 0.07 eV (3.3%), where the percentages are of those energies' mean size.", "method": "Plane-wave PAW DFT in our DFT code. rev-vdW-DF2 made the structures and vibrations, from starts that learned potentials proposed, and r²SCAN+rVV10, optB88-vdW and RPBE are single points on those structures. optB88-vdW is close kin to rev-vdW-DF2, so their agreement shows little, and RPBE has no dispersion, so it binds large fragments too weakly. A star marks what is adsorbed. Each fragment is alone in its cell on a clean face, where a film that grows is crowded and rough. Energies are electronic, with no zero-point energy unless they say so. The slab is Ru100, with its lowest 50 atoms held, in a cell of 1.59 nm² by 25 Å, with a dipole correction. Its k-mesh is 2×2 shifted for structures and 3×3 shifted for energies, which are extrapolated from a Gaussian smearing of 0.2 eV. Each energy had a search for lower electronic states. rev-vdW-DF2's also tested for a magnet, and the other methods have spin only where it found one. Wavenumbers are with the slab held still, so by the reduced mass the stretch of a bond to one of its atoms is too low, by up to about half where that atom is much the lighter. Reactants and products are each at their lowest found, and apart, from runs that aren't among those timed here. Atoms count as bonded within 1.22 times the sum of their covalent radii plus 0.1 Å, and hollows of different stacking aren't told apart.", "search": "The learned potential PET-MAD began 64 scans, and refined the lowest. Another learned potential climbed from 32 copies of the lowest tops. DFT tried 3 of the lowest paths, and a lower one may exist. Moves between sites and conformers are taken to be faster than the step. One calculator jumped between all these structures, which is the likely cause of any warning on its trajectory's energy.", "known_errors": ["Against 15 barriers of small molecules on Ru, Rh, Ir and NiAl, derived from measurements (three are those of functionals that match molecular beams, one of them RPBE), the mean absolute error was 0.41 eV (46% of the mean size) in rev-vdW-DF2, 0.50 (55%) in r²SCAN+rVV10, 0.35 (39%) in optB88-vdW and 0.16 (18%) in RPBE. On average rev-vdW-DF2 put the 7 from the gas 0.56 eV (77%) too low, the 5 splittings on the surface 0.29 eV (31%) too low and the 3 recombinations 0.28 eV (22%) too high. In rev-vdW-DF2, 29 differences between them of over 0.2 eV (0.87 on average) were 58% off, and 86% had the right sign. So rev-vdW-DF2 missed our pass mark (0.2 eV and 25%, with differences under 50% off and 85% right in sign). RPBE met it. Trends between faces are barely tested. No measured case had a halogen, a precursor or a large ligand, or was on Mo or a silicide.", "In all 26 whole reactions that were checked against tabulated enthalpies (of metal halides, carbonyls and RuO₄), all four methods put the way from the gaseous precursor to the film too far uphill, by a mean 1.6 to 1.9 eV a molecule (47% to 57% of the mean size). Their spread doesn't show this error, and how it's shared among the steps is unknown.", "A random 162 steps were searched again on PET-MAD alone, about three times as hard and from another seed. In rev-vdW-DF2 its top was over 0.1 eV lower (about 14% of a typical barrier) in 24, and that much higher in 11. Only 10 of the lower ones were converged saddles that lead to the products, and those were at most 0.5 eV lower.", "As a test of the program alone, VASP made r²SCAN+rVV10 single points on the same structures for 1099 steps of smaller fragments without spin. Its barriers differed from our DFT code's by a mean 0.004 eV (0.6% of their mean size), and by at most 0.03."], "outcome": "On the lowest proposed path DFT couldn't converge this step's saddle, so the barrier is only an estimate, which may be too high or too low. The top is no stationary point: DFT relaxed it with its reacting coordinates held where PET-MAD's path was highest, and with springs on any other bond within the adsorbate that was about to part. Its distances from the slab were held too, as a first relaxation slid away from that point or was otherwise unsound. ", "reaction_energy_eV": {"rev-vdW-DF2": 1.62, "r²SCAN+rVV10": 1.74, "optB88-vdW": 1.62, "RPBE": 1.11, "range": "0.63 eV, 41% of their mean size (0.12 eV without RPBE)", "signs": "agree"}, "in_rev-vdW-DF2": {"apart": {"Ru(hfac)2*": "Ru to 3 Ru; O to 1 Ru (×4); C to 1 Ru (×6)", "O*": "O to 3 Ru", "Ru(hfac)*": "Ru to 3 Ru; C to 1 Ru (×3); O to 1 Ru", "CF3C(O)2CHC(CF3)O*": "O to 1 Ru (×2); C to 1 Ru (×2); O to 2 Ru"}, "at_the_top": {"bonds_to_the_slab_Å": {"Ru1–Ru(s)": [2.31, 2.37, 2.6], "C4–Ru(s)": [2.39], "C6–Ru(s)": [2.14], "O7–Ru(s)": [2.17], "C17–Ru(s)": [2.46], "C18–Ru(s)": [2.32], "O21–Ru(s)": [2.0], "O30–Ru(s)": [2.11, 2.12]}, "own_bonds_Å": {"Ru1–O2": 2.07, "O2–C3": 1.27, "C3–C4": 1.43, "C4–C6": 1.46, "Ru1–O7": 2.05, "C6–O7": 1.4, "C6–C8": 1.51, "C8–F9": 1.34, "C8–F10": 1.35, "C8–F11": 1.38, "C3–C12": 1.54, "C12–F13": 1.35, "C12–F14": 1.35, "C12–F15": 1.35, "O16–C17": 1.25, "C17–C18": 1.47, "C18–C20": 1.54, "C20–O21": 1.35, "C20–C22": 1.55, "C22–F23": 1.34, "C22–F24": 1.35, "C22–F25": 1.36, "C17–C26": 1.55, "C26–F27": 1.36, "C26–F28": 1.34, "C26–F29": 1.37, "C20–O30": 1.46}, "bader_charge_e": -2.07, "bader_charges_e": {"Ru1": 0.58, "O2": -1.05, "C3": 0.8, "C4": -0.12, "C6": 0.4, "O7": -0.96, "C8": 1.72, "F9": -0.61, "F10": -0.64, "F11": -0.63, "C12": 1.78, "F13": -0.63, "F14": -0.61, "F15": -0.63, "O16": -1.06, "C17": 0.83, "C18": -0.21, "C20": 1.04, "O21": -1.0, "C22": 1.77, "F23": -0.62, "F24": -0.62, "F25": -0.63, "C26": 1.71, "F27": -0.64, "F28": -0.61, "F29": -0.64, "O30": -0.93}, "work_function_eV": {"clean": 5.29, "with_it": 5.61}, "d_band_centre_of_the_bonded_atoms_when_clean_eV": -1.46, "largest_move_of_a_slab_atom_Å": 0.21, "wavenumbers_cm-1": "83i 16 26 35 44 49 56 57 61 68 74 78 88 95 107 115 120 140 167 177 183 189 198 211 221 241 244 258 276 283 291 328 335 345 360 389 395 396 423 472 480 484 489 494 504 506 520 544 556 563 572 610 623 639 652 673 679 700 727 760 763 775 794 853 854 910 960 963 1017 1023 1050 1060 1090 1100 1103 1107 1115 1123 1139 1158 1186 1192 1228 1238 1317 1395 1425 1485 2997 3082", "structure_Å": "Ru1 0.00 0.00 1.75; O2 1.21 -0.87 3.18; C3 1.33 -2.14 3.06; C4 0.42 -3.06 2.46; H5 0.61 -4.10 2.72; C6 -0.97 -2.73 2.16; O7 -1.42 -1.41 2.18; C8 -1.95 -3.56 2.97; F9 -1.98 -3.18 4.26; F10 -1.66 -4.88 2.93; F11 -3.24 -3.40 2.50; C12 2.58 -2.70 3.75; F13 3.66 -1.94 3.50; F14 2.38 -2.73 5.08; F15 2.85 -3.96 3.34; O16 0.68 2.79 2.68; C17 1.05 3.98 2.51; C18 0.21 5.12 2.12; H19 0.66 6.06 2.48; C20 -1.30 5.07 2.40; O21 -1.90 3.93 1.98; C22 -1.63 5.29 3.90; F23 -2.95 5.26 4.11; F24 -1.05 4.33 4.65; F25 -1.15 6.49 4.32; C26 2.44 4.33 3.10; F27 2.81 5.62 2.87; F28 2.43 4.14 4.42; F29 3.44 3.54 2.59; O30 -1.77 6.25 1.69; Ru(s) -1.78 -0.92 0.09; Ru(s) 1.16 -0.95 0.00; Ru(s) -0.36 1.59 0.03; Ru(s) -0.32 -3.28 0.20; Ru(s) 1.02 3.81 0.05; Ru(s) -0.35 6.17 0.13; Ru(s) -1.75 3.76 -0.01; Ru(s) -3.07 6.15 0.02"}}, "notes": ["Whatever has over nine atoms other than H is in a wider cell than the rest. Each energy is taken against its own cell's clean slab."], "run_times": ["a search for a fragment's poses with the learned potential PET-MAD (129 atoms): 2,296 s on 16 vCPUs (Intel Xeon).", "a search for a step's saddles with the learned potential PET-MAD (130 atoms): 5,891 s on 16 vCPUs (AMD EPYC).", "rev-vdW-DF2 search for a saddle and its ends in our DFT code, with the learned potential PET-MAD choosing the steps (130 atoms): 22,309 s on 16 vCPUs (Intel Xeon).", "rev-vdW-DF2 relaxation of a slab in our DFT code (100 atoms): 82 s on 16 vCPUs (AMD EPYC).", "rev-vdW-DF2 single point on a slab in our DFT code, with a search for lower electronic states, 3 runs (100 to 130 atoms): 47 to 1,637 s each on 16 vCPUs (AMD EPYC, Intel Xeon).", "r²SCAN+rVV10 single point on a slab in our DFT code, with a search for lower electronic states, 2 runs (100 to 130 atoms): 266 to 476 s each on 16 vCPUs (AMD EPYC).", "optB88-vdW single point on a slab in our DFT code, with a search for lower electronic states, 2 runs (100 to 130 atoms): 78 to 126 s each on 16 vCPUs (AMD EPYC).", "RPBE single point on a slab in our DFT code, with a search for lower electronic states, 2 runs (100 to 130 atoms): 54 to 172 s each on 16 vCPUs (AMD EPYC).", "searches for saddles and their ends with a learned potential, and not DFT (130 atoms): 35 s on one shared H100.", "rev-vdW-DF2 relaxation of a held top in our DFT code, with the learned potential PET-MAD choosing the steps (130 atoms): 736 s on 16 vCPUs (Intel Xeon).", "rev-vdW-DF2 force constants of an adsorbate by finite differences in our DFT code, 5 runs (130 atoms): 1,297 to 2,891 s each on 16 vCPUs (AMD EPYC, Intel Xeon)."]}